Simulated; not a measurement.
{"property": "migration barrier of a dopant or an impurity", "host": "Y3Al5O12", "host_structure": "garnet", "guest": "V", "defect": "interstitial V", "charge": 2, "unpaired_electrons": 3, "choice_of_charge": "A rough first look in r²SCAN tried the charges +5, +4, +3 and +2. This one was taken as the lowest of those over part of the gap. It needn't be the stable one at a given Fermi level.", "definition": "The highest point of the lowest path that was found on which the guest can travel without end in at least one direction, counted from the defect's lowest form (a form is a relaxed local minimum), at a fixed charge and spin. As for diffusion in equilibrium, the path needn't pass through that form, though a guest that starts there has to get out of it first. The guest may take a host atom's site while that atom stays beside it (within 3.3 Å for the lowest form, unless the path has a lower one, and about 4.7 Å on the way, or 0.3 Å more in the larger cell). It leaves out the energy to form the defect, and any trapping at others.", "method": "Plane-wave PAW DFT in our DFT code, on the host's r²SCAN lattice, with the supercell fixed and all atoms free. Forms were relaxed from many starts and joined by climbing-image elastic bands, in r²SCAN at 420 eV, in 80 sites with one mean-value k-point. The search then went on from its low forms and hops in 320 sites with the Γ point. In all it took 260 relaxations and 184 bands in r²SCAN. r²SCAN's barrier is from single points on the deciding structures, at 520 eV with one mean-value k-point. HSE06's adds to each of those the change from r²SCAN to HSE06 in the 80-site cell, where both relaxed the forms and the bands. HSE06 had no search of its own. The number of unpaired electrons was held, and a path on which it changes could be lower. A charged cell has a uniform background, and no correction, which would nearly cancel in a barrier. There is no zero-point, thermal, spin–orbit or added dispersion term.", "known_errors": "Against measured barriers of interstitials, r²SCAN missed 13 in covalent semiconductors, mostly silicon, by 0.11 eV on average (at worst 0.75 too low); 5 of H, Li and He in TiO₂, SnO₂ and In₂O₃ by 0.42 eV on average (at worst 1.15 too low); and 10 loosely measured ones, most in nitrides, by 0.43 eV on average (at worst 1.15 too low). HSE06 did about as well. None was of a halogen or in HfO₂, ZrO₂ or Al₂O₃, and a measured barrier can include trapping or be along a harder direction. The search can miss a lower form or path. A second one, with other random starts and twice the effort, moved 3 of 97 barriers by over 0.1 eV. VASP, on the same structures, came within 0.02 eV of 18 r²SCAN barriers of closed-shell defects in hosts with a gap, on average, and 0.11 at worst.", "migration_barrier_eV": {"r2SCAN": 1.08, "HSE06": 1.03}, "r2SCAN_barrier_is_for_travel": "in all three dimensions", "directions": {"about": "These are r²SCAN's as relaxed, and those by extent count from form A. Directions and planes are in the conventional cell, and stand for their equivalents, which together may span more dimensions than one path does. All but the lowest had a lighter search, and so are upper bounds.", "r2SCAN_barriers_by_extent_of_travel_eV": {"in all three dimensions": 1.08}}, "path": {"about": "Structures and energies here are r²SCAN's as relaxed, before the final single points, and energies count from form A. A letter stands for all of a form's copies by symmetry, and a hop may be taken either way. Up to five of the lowest forms are listed, with those on the path. Other atoms than those named may lie well off their sites.", "forms": {"A": {"r2SCAN_energy_eV": 0.0, "is": "V between the sites. Nearest to the guest are 6 O at 1.94 to 2.30 Å and 1 Al at 2.38 Å."}, "B": {"r2SCAN_energy_eV": 0.36, "is": "V between the sites. Nearest to the guest are 6 O at 1.99 to 2.22 Å and 1 Al at 2.35 Å."}, "C": {"r2SCAN_energy_eV": 0.39, "is": "V between the sites. Nearest to the guest are 6 O at 2.00 to 2.11 Å and 2 Al at 2.28 Å."}, "D": {"r2SCAN_energy_eV": 0.67, "is": "V between the sites. Nearest to the guest are 2 O at 1.94 Å and 4 O at 2.18 to 2.30 Å."}, "E": {"r2SCAN_energy_eV": 0.68, "is": "V 0.3 Å from a site of Al, with a displaced Al atom 2.4 Å from it. Nearest to the guest are 5 O at 1.98 to 2.20 Å and 1 Al at 2.41 Å."}, "F": {"r2SCAN_energy_eV": 0.78, "is": "V between the sites, with a displaced Al atom 2.6 Å from it. Nearest to the guest are 4 O at 1.88 to 2.14 Å."}}, "hops": [{"hop": 1, "between": ["A", "F"], "largest_moves": "V by 1.2 Å", "r2SCAN_energies_along_it_eV": [0.0, 0.33, 0.89, 0.81, 0.78]}, {"hop": 2, "between": ["B", "F"], "largest_moves": "V by 1.2 Å", "r2SCAN_energies_along_it_eV": [0.36, 0.6, 1.08, 0.85, 0.78], "is_the_highest": true, "its_moments_or_occupations_change_on_the_way": true}, {"hop": 3, "between": ["A", "B"], "largest_moves": "Al by 1.7 Å", "r2SCAN_energies_along_it_eV": [0.0, 0.13, 0.62, 0.92, 1.06, 0.66, 0.36]}, {"hop": 4, "between": ["A", "A"], "largest_moves": "Al by 1.0 Å, Al by 1.0 Å and V by 0.6 Å", "r2SCAN_energies_along_it_eV": [0.0, 0.47, 0.38, 0.37, 0.0]}], "a_sequence_of_hops_that_repeats": [1, 2, 3, 1, 2, 3, 4], "at_the_highest_saddle": "Nearest to the guest are 2 O at 1.85 to 1.93 Å and 2 O at 2.26 to 2.29 Å."}, "other_spins_with_energies_over_this_lowest_form": [{"unpaired_electrons": 1, "lowest_form_eV": {"r2SCAN_in_the_smaller_cell": 0.72}, "top_of_its_path_eV": {"r2SCAN_in_the_smaller_cell": 1.51}}], "r2SCAN_as_relaxed_by_sites_in_the_supercell_eV": {"80": 1.01, "320": 1.08, "80, for the larger cell's form and saddle": 1.02}, "structures": {"about": "The cells are the host's r²SCAN ones. The atoms are those within 4.5 Å of the guest, in Å from it, as r²SCAN relaxed them. The saddle needn't lie beside the lowest form.", "space_group": "Ia-3d (230)", "conventional_cell_ang": [[12.009, 0.0, 0.0], [0.0, 12.009, 0.0], [0.0, 0.0, 12.009]], "supercell_ang": [[12.009, 12.009, 0.0], [12.009, -12.009, 0.0], [-12.009, 0.0, -12.009]], "lowest_form": ["V 0.00 0.00 0.00", "O -0.11 1.94 -0.01", "O 1.88 -0.50 0.69", "O -1.98 -0.34 -0.55", "O -0.29 -0.49 2.02", "O 0.18 0.30 -2.19", "O 0.21 -2.04 -1.04", "Al -0.97 -1.03 -1.92", "Al 1.34 0.25 2.22", "Al 0.58 2.23 -1.75", "Y 0.64 -2.51 1.36", "Y 2.15 -0.91 -1.81", "Al -2.53 -0.93 1.28", "O 2.36 1.52 -1.36", "Y -2.43 2.22 -0.24", "O -1.79 -2.63 0.94", "O -2.93 0.87 1.61", "O 1.32 1.91 2.58", "O -1.22 2.78 -2.15", "Y 0.58 3.59 1.27", "Al 3.67 -0.92 1.19", "O -2.14 -1.56 -3.02", "Al 3.58 2.12 -0.22", "O -1.83 3.36 1.67", "Al -2.38 2.10 2.77", "O 2.92 -0.29 3.03", "O 0.97 3.96 -1.16", "O 3.99 -1.49 -0.55", "Al 0.59 -3.91 -1.71", "O 3.01 -2.68 1.64", "O -2.76 -1.45 3.06", "O -1.16 1.53 3.93", "O 4.18 0.92 0.96", "Y -3.95 -0.86 -1.75", "O 0.97 -2.16 3.73", "O -3.62 1.50 -2.09", "O 1.19 -4.28 0.07", "O -4.23 -1.25 0.65", "O 1.17 2.47 -3.52"], "highest_saddle": ["V 0.00 0.00 0.00", "O 1.04 -1.41 -0.59", "O -1.60 0.93 -0.56", "O 0.81 1.14 -1.78", "O -0.07 0.37 2.26", "O -1.19 -1.63 1.21", "Al -0.83 0.82 -2.20", "Al 1.23 1.51 1.79", "O 2.37 0.33 1.14", "O 0.58 2.57 0.52", "Al -1.95 -0.04 1.94", "Y 1.37 -1.64 1.84", "Y 2.71 -0.11 -1.36", "O -1.58 -0.67 -2.66", "Al 1.21 3.00 -1.26", "Al -1.80 -2.97 0.18", "Al 1.22 -3.09 -1.28", "O -2.42 1.74 2.06", "Y -1.94 3.08 0.20", "Y -3.43 -0.12 -1.30", "O -3.59 -0.39 1.12", "O -0.60 -3.63 -0.92", "O 2.97 2.36 -0.93", "O 1.86 -3.49 0.55", "O -0.64 3.59 -1.64", "O -3.05 -2.41 -0.94", "O 0.57 -2.67 -3.07", "O -1.20 1.77 -3.66", "O 3.01 -2.49 -1.69", "O -2.20 -0.67 3.58", "O 1.81 2.64 2.96", "O -3.14 2.52 -1.74", "O 2.40 -0.40 -3.70"]}, "warnings_in_any_run_including_those_set_aside": {"cutoff_below_recommended": "The cutoff of 420 eV is below the recommended 500 eV.", "changed_orbitals": "An atom's p, d or f electrons moved to other orbitals or atoms between two SCF runs.", "changed_spin": "The magnetic moment of an atom or the cell changed by 0.5 Bohr magnetons between two SCF runs.", "neb_electronic_states": "The barrier may be based on energies from two different electronic states.", "neb_end_point": "The first end point is at least 0.677 eV higher than another geometry on the same side of the energy maximum, so the barrier from this end point is underestimated.", "band_order_not_read": "Two electronic states cross at the path's highest point.", "lost_moment": "An atom or the cell lost its initial magnetic moment.", "barrier_in_doubt": "Irregular forces or failed SCFs left it unclear whether the highest-energy image is a first-order saddle point."}, "run_times": ["a first look at one charge, with several r²SCAN relaxations side by side, in our DFT code (81 atoms): 439 s on 16 vCPUs (AMD EPYC).", "a stretch of the search, which is many r²SCAN relaxations and elastic bands, in our DFT code, 9 runs (81 to 321 atoms): 2,283 to 9,281 s each on 16 vCPUs (AMD EPYC, Intel Xeon).", "r²SCAN single point, in our DFT code, 6 runs (81 atoms): 17 to 28 s each on 16 vCPUs (AMD EPYC, Intel Xeon).", "r²SCAN single point, at the higher cutoff and on the finer mesh, in our DFT code, 5 runs (321 atoms): 169 to 239 s each on 16 vCPUs (AMD EPYC).", "relaxations in r²SCAN and then in HSE06, in our DFT code (81 atoms): 144 s on 16 vCPUs (AMD EPYC).", "elastic bands in r²SCAN and then in HSE06, with their ends' relaxations, in our DFT code, 4 runs (81 atoms): 664 to 1,294 s each on 16 vCPUs (AMD EPYC).", "HSE06 single point, in our DFT code (81 atoms): 73 s on 16 vCPUs (AMD EPYC)."]}